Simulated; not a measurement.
{"formula": "Cs2AgInF6", "space_group": "Fm-3m", "property": "band gap", "method": {"name": "HSE06, without phonons or spin–orbit coupling, but for the values that name the coupling", "program": "dft"}, "structure": {"cell": {"a": 9.055}, "sites": [["Cs", "8c", 0.25, 0.25, 0.25], ["Ag", "4a", 0, 0, 0], ["In", "4b", 0.5, 0.5, 0.5], ["F", "24e", 0.2696, 0, 0]], "relaxed_in": "r²SCAN", "starting_structure": "a calculated one from the Materials Project"}, "values": {"band_gap_eV": 4.14, "gap_type": "direct", "valence_top_at": "Γ", "conduction_bottom_at": "Γ", "least_direct_gap_eV": 4.14, "band_gap_with_spin_orbit_eV": 4.09}, "ground_state": {"method": "r²SCAN", "program": "dft", "energy_above_hull_meV_per_atom": 0, "band_gap_eV": 2.75, "magnetic_order": "none"}, "notes_on_the_results": {"notes": ["The valence bands are as high at X, to within 0.01 eV.", "The gap with spin–orbit coupling is HSE06's, less the 0.05 eV that the coupling takes from the gap in r²SCAN on this structure."], "on_the_method": {"known_error": "In our tests on ten ionic halides to which it gave 4 to 6 eV, HSE06 was 1.1 to 2.6 eV narrower than the measured band gap."}}, "run_times": {"this_property": ["HSE06 single point (10 atoms, 4×4×4 k-mesh): 11 s on 16 vCPUs (AMD EPYC).", "r²SCAN+SOC single point with band energies (10 atoms, 4×4×4 k-mesh, with a search for the band edges over many further k-points): 7 s on 16 vCPUs (AMD EPYC).", "Together these used 4.8 vCPU-minutes.", "Of these, the runs added for a study of the band edges with spin–orbit coupling (methods run: r²SCAN+SOC) used 1.9 vCPU-minutes.", "A calculation may also rest on runs that weren't added for it."]}}